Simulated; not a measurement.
{"formula": "CuAlSiSe4", "space_group": "I-4", "property": "electric field gradients and quadrupole couplings", "method": {"name": "r²SCAN", "program": "dft", "known_error": "In our tests on 74 crystals, 83 quadrupole couplings of various elements lay typically 10% from the measured ones, and within 25% four times in five, though small ones can be far off."}, "notes": ["The gradients are for atoms at rest. Vzz is the tensor's principal value of largest size. A coupling is the size of eQVzz/h, for the isotope's tabulated quadrupole moment Q (Stone, IAEA, INDC(NDS)-0833, 2021).", "The remaining notes are on the crystal's structure and ground state.", "r²SCAN puts Cu's and Ag's filled d levels too high, so such a compound's gap is typically 0.6 to 1.1 eV too narrow, and can close."], "caution": "Some of these results are doubtful; see the notes after them.", "structure": {"cell": {"a": 5.627, "c": 10.281}, "sites": [["Cu", "2a", 0, 0, 0], ["Al", "2b", 0, 0, 0.5], ["Si", "2c", 0, 0.5, 0.25], ["Se", "8g", 0.2443, 0.2537, 0.367]], "relaxed_in": "r²SCAN", "starting_structure": "a calculated one, made by putting other elements into a structure from the Materials Project or the Crystallography Open Database and relaxing it with the learned potential PET-OMat"}, "values": {"sites": {"Cu": {"Vzz_1e21_V_per_m2": 0.81, "asymmetry": 0.0, "Vzz_axis": "along c", "isotope": "63Cu", "quadrupole_coupling_size_MHz": 4.3, "highest_NQR_line_MHz": 2.15}, "Al": {"Vzz_1e21_V_per_m2": 0.093, "asymmetry": 0.0, "isotope": "27Al", "quadrupole_coupling_size_MHz": 0.33, "highest_NQR_line_MHz": 0.099}, "Si": {"Vzz_1e21_V_per_m2": 0.11, "asymmetry": 0.0}, "Se": {"Vzz_1e21_V_per_m2": 23.9, "asymmetry": 0.93}}}, "ground_state": {"method": "r²SCAN", "program": "dft", "energy_above_hull_meV_per_atom": 9, "magnetic_order": "none"}, "notes_on_the_results": {"notes": ["By Löwdin's projections, Cu's d orbitals hold 9.84 electrons, and dxy + dx²−y² − (dxz + dyz)/2 − dz² is 0.00, with z along the axis of Vzz. These counts move charge from anions to cations, so they compare only between sites with like neighbours, and to about 0.03 electron. A positive imbalance makes Vzz more positive, but uneven p orbitals, which aren't counted, often outweigh it.", "Where the asymmetry is near 1, Vzz's sign and axis say little."]}, "run_times": {"this_property": ["r²SCAN single point with electric field gradients (7 atoms, 245 k-points): 11 s on 4 vCPUs (AMD EPYC).", "r²SCAN single point (7 atoms, 245 k-points): 16 s on 4 vCPUs (AMD EPYC).", "Together these used 1.8 vCPU-minutes."]}}